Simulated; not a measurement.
{"formula": "Sc5MgIn2", "space_group": "Amm2", "property": "Bader charges", "method": {"name": "r²SCAN, with Bader's analysis of the density", "program": "our DFT code", "known_error": "In our tests on over 100 crystals, our DFT code's and VASP's mean charges of an element differed by 0.01 e in the median, and by about 0.3 e at most, in perchlorates, where our DFT code's match a calculation with all the electrons."}, "notes": ["Sites are numbered by element in the order of the structure's list, and are given only where an element's atoms differ by 0.05 e or more.", "A Bader charge is not an oxidation state: in a salt it's usually smaller, and in an alloy it also counts how the atoms share the space.", "Our own script averages the atoms' charges, and gives any maximum of the density on a bond between two like atoms of a non-metal or metalloid to those atoms.", "Electrons between the atoms, as in an electride, count as an atom's unless the density has a maximum there.", "The remaining notes are on the crystal's structure and ground state.", "r²SCAN can give a metal moments that are too large, or that the real one lacks, and can choose the wrong order."], "caution": "The crystal's structure or ground state is in some doubt; see the notes after the results.", "structure": {"cell": {"a": 5.188, "b": 6.531, "c": 10.815}, "sites": [["Sc", "2a", 0, 0, 0], ["Sc", "4d", 0, 0.2425, 0.2497], ["Sc", "4e", 0.5, 0.2475, 0.4332], ["Mg", "2b", 0.5, 0, 0.6878], ["In", "2a", 0, 0, 0.5018], ["In", "2b", 0.5, 0, 0.1755]], "relaxed_in": "r²SCAN", "starting_structure": "a calculated one from the Open Quantum Materials Database"}, "values": {"mean_charges_e": {"Sc": 0.82, "Mg": 1.11, "In": -2.61}, "charges_of_unlike_sites_e": {"Sc1": -0.05, "Sc2": 1.05, "Sc3": 1.04}, "mean_basin_volumes_Å3": {"Sc": 17.7, "Mg": 10.3, "In": 42.2}, "electrons_outside_the_atoms_per_formula_unit": 0.03}, "ground_state": {"method": "r²SCAN", "program": "our DFT code", "energy_above_hull_meV_per_atom": 29, "magnetic_order": "ferromagnetic", "kind_of_order_is_decided_in_this_method": false}, "notes_on_the_results": {"notes": ["The density has maxima away from the nuclei, whose 0.03 electrons per formula unit belong to no atom.", "The remaining notes are on the crystal's structure and ground state.", "The magnetic order is undecided, since the lowest states are too close to rank with confidence."]}, "run_times": {"this_property": ["Our DFT code, r²SCAN single point with Bader charges (8 atoms, 512 k-points, spin-polarised): 67 s on 16 vCPUs (Intel Xeon)."]}}